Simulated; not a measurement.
{"formula": "Zn4Ga5Al2", "space_group": "C2/m", "property": "orbital make-up of the electronic states", "method": {"name": "r²SCAN, with Löwdin's projections of the states", "program": "our DFT code", "known_error": "In our tests on 61 crystals, our DFT code and VASP agreed within 0.05 eV on a centre and 1 point on a share nine times in ten, but another choice of orbitals often changes a share by 10 to 60% of itself, and typically moves a centre by 0.1 eV, or by 0.3 for an early metal's d and 0.7 for a metal's p."}, "notes": ["Our DFT code projects the states on free atoms' orbitals, made orthogonal by Löwdin's method, and our own script averages over energy, so counts and shares are approximate.", "A shell's centre is the mean energy of the middle 80% of its filled states, over all its element's atoms, and its marks are the means around their 10% and 90% points. Its count includes its share of the bonds, so a formally empty shell has one too.", "In our tests against measurement (in arXiv:1505.05245 and arXiv:2007.11150), r²SCAN put the d states of Zn and Cd 1.6 to 3.2 eV too high.", "Energies are from the Fermi level, and states are counted down to −17 eV. A shell may have gaps between its marks, so its centre is a mean and needn't be a level. Weight in a distant band can pull a mark far out, and the centre too.", "Densities of states are of both spins, and are converged to about 5%, except beside narrow peaks and in dips. Those at the Fermi level are averaged over about 0.1 eV, so beside a steep edge they take in its tail.", "The rest of the states lies in shells that aren't named, such as most elements' outer s, or in no orbital, as between the atoms. Most metals' empty p shells aren't projected on, so their neighbours' counts and shares take in part of that weight."], "structure": {"cell": {"a": 22.053, "b": 2.936, "c": 6.091, "beta": 107.98}, "sites": [["Zn", "4i", 0.38, 0, 0.8598], ["Zn", "4i", 0.4626, 0, 0.2908], ["Ga", "2a", 0, 0, 0], ["Ga", "4i", 0.2567, 0, 0.699], ["Ga", "4i", 0.3317, 0, 0.1866], ["Al", "4i", 0.0878, 0, 0.4419]], "relaxed_in": "r²SCAN", "starting_structure": "a calculated one from the Alexandria database"}, "values": {"filled_shells": {"Zn 3d": {"electrons_per_atom": 9.9, "centre_eV": -7.96, "lower_mark_eV": -8.4, "upper_mark_eV": -7.5}, "Ga 4s": {"electrons_per_atom": 1.3, "centre_eV": -6.04, "lower_mark_eV": -10.2, "upper_mark_eV": -1.3}, "Ga 4p": {"electrons_per_atom": 2.2, "centre_eV": -4.14, "lower_mark_eV": -8.9, "upper_mark_eV": -0.8}, "Al 3p": {"electrons_per_atom": 2.5, "centre_eV": -4.29, "lower_mark_eV": -9.0, "upper_mark_eV": -0.9}}, "states_at_the_fermi_level_per_eV_per_atom": 0.34, "mean_states_per_eV_per_atom_in_ranges_from_the_fermi_level": {"−1.5 to 0 eV": 0.3, "−0.3 to 0 eV": 0.31, "0 to 0.3 eV": 0.35, "0 to 1.5 eV": 0.35}, "shares_at_the_fermi_level_percent": {"Ga 4p": 40, "Al 3p": 15, "Ga 4s": 14, "Zn 3d": 1, "the rest": 30}, "states_at_the_fermi_level_per_eV_per_atom_of_its_element": {"Zn 3d": 0.012, "Ga 4s": 0.11, "Ga 4p": 0.3, "Al 3p": 0.28}}, "ground_state": {"method": "r²SCAN", "program": "our DFT code", "energy_above_hull_meV_per_atom": 100, "magnetic_order": "none"}, "notes_on_the_results": {"notes": ["Within 1.5 eV of the Fermi level the density of states, per eV and atom and averaged over about 0.1 eV, is highest (0.37) at +0.95 eV. Within 1.5 eV of the Fermi level it is lowest (0.28) at −0.65 eV."]}, "run_times": {"this_property": ["Our DFT code, r²SCAN single point with density of states (11 atoms, 864 k-points, 5,819-point k-mesh for the density of states): 97 s on 16 vCPUs (AMD EPYC)."]}}